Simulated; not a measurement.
{"formula": "RbCdF3", "space_group": "Pm-3m", "property": "relaxed structure and formation energy", "method": {"name": "r²SCAN", "program": "dft", "known_error": "On oxides and halides in our tests, it missed measured formation enthalpies by 0.07 eV per atom and volumes by 1% on average. Its competing phases and elements may have used any of our builds. Put on one zero, their energies agreed within 0.13 meV per atom in nine of ten, but about one magnetic run in fifty ended in another state."}, "notes": ["The hull is built from a list of measured and predicted phases of these elements, in the same method. Most of those were relaxed by a learned potential and then loosely by DFT, which in a few left the potential's cell as it was.", "The formation energy is relative to bcc Rb, hcp Cd and F₂ molecules.", "The gap of a halide in r²SCAN is typically 25 to 35% too narrow, by our tests."], "caution": "Some of these results are doubtful; see the notes after them.", "structure": {"cell": {"a": 4.415}, "sites": [["Rb", "1a", 0, 0, 0], ["Cd", "1b", 0.5, 0.5, 0.5], ["F", "3c", 0, 0.5, 0.5]], "relaxed_in": "r²SCAN", "before_relaxation": {"source": "a calculated one from the Materials Project", "space_group": "Pm-3m", "cell": {"a": 4.425}, "sites": [["Rb", "1a", 0, 0, 0], ["Cd", "1b", 0.5, 0.5, 0.5], ["F", "3c", 0, 0.5, 0.5]]}}, "values": {"formation_energy_eV_per_atom": -2.711, "energy_above_hull_meV_per_atom": 0, "cohesive_energy_eV_per_atom": 3.6, "band_gap_eV": 3.96, "gap_is_direct": false, "least_direct_gap_eV": 5.62, "density_g_per_cm3": 4.92, "volume_Å3_per_atom": 17.22, "magnetic_order": "none", "dimensions_of_bonding": 3, "is_polar": false, "nearest_neighbours_Å": {"Cd–F": 2.21, "Rb–F": 3.12}, "neighbours": {"Rb": "12 F at 3.12 Å [RbF₁₂ cuboctahedron]", "Cd": "6 F at 2.21 Å [CdF₆ octahedron]", "F": "2 Cd at 2.21 Å (180° apart) and 4 Rb at 3.12 Å"}, "shortest_distances_of_other_pairs_Å": {"Rb–Cd": 3.82}, "lowest_mixture_of_other_formulas": [{"formula": "Rb4Cd3F10", "space_group": "I4/mmm", "share_of_atoms": 0.85, "formation_energy_eV_per_atom": -2.734, "structure_is_from": "Alexandria"}, {"formula": "CdF2", "space_group": "Fm-3m", "share_of_atoms": 0.15, "formation_energy_eV_per_atom": -2.495, "structure_is_from": "the Materials Project"}], "energy_above_that_mixture_meV_per_atom": -13}, "measured": ["The measured elastic constants are C₁₁ = 109.6 GPa, C₁₂ = 37.3 GPa and C₄₄ = 20.4 GPa (quoted by Sahar et al., 2025).", "Measured: density 4.971 g/cm³ (perovskite (cubic), 298 K, X-ray)."], "notes_on_the_results": {"notes": ["A learned potential took the relaxation's first steps, and DFT finished it. Its relaxation looked for no distortion of lower symmetry, except any that an order of spins or orbitals brings. A separate calculation of its harmonic phonons, in the same method, gave an imaginary mode. That may mean that the crystal would distort at 0 K. These values are for the structure as given.", "Through its 6 F, Cd shares corners with 6 Cd (Cd–F–Cd 180°). That count leaves out Rb.", "Another structure of this formula, one built by analogy with a form of KCdF₃, in space group Pnma, lies 1 meV per atom below the crystal, which counts as a tie, and has nearly the same volume.", "The relaxed crystal is itself among the listed phases, one from the Materials Project, and the Materials Project or the COD lists a sample in its space group.", "No moments survive from a start with parallel spins.", "The band gap is indirect, from R to Γ. The least direct gap lies at Γ."]}, "run_times": {"relaxation_and_ground_state": ["r²SCAN single point, 2 runs (5 atoms): 4 s (5×5×5 k-mesh, spin-polarised) and 4 s (500 k-points) on 4 vCPUs (AMD EPYC).", "r²SCAN relaxation (5 atoms, 5×5×5 k-mesh, 5 steps): 5 s on 4 vCPUs (AMD EPYC).", "r²SCAN single point with band energies, 3 runs (5 atoms, 5×5×5 k-mesh): from 4 s (bands at 4 k-points) to 5 s (bands at 5 k-points) on 4 vCPUs (AMD EPYC), summing to 14 s.", "Together these used 1.8 vCPU-minutes."]}}